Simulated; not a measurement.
{"material": "amorphous Si₅₂Ge₃₄Al₁₄ oxide", "family": "silicate glasses and oxynitrides", "design": {"base": "Si", "second": "Ge", "second_percent": 34, "third": "Al", "third_percent": 14, "fourth": null, "fourth_percent": 0, "nitrogen": 0}, "nominal_atomic_percent": {"Al": 4.78, "Ge": 11.6, "O": 65.87, "Si": 17.75}, "method": "The learned potential PET-MAD-S 1.6 cooled 6 melts of about 100 atoms (starting temperature 3900 to 4400 K) at 86 to 96 K/ps, with its pressure corrected to DFT's, to 45% of their starting temperature, and then to 300 K in a few ps. r²SCAN+rVV10 then relaxed each glass's atoms and volume at 0 K. Springs kept the hot anions from pairing. So fast a quench leaves more disorder than a real glass has, and the composition may really crystallise or unmix. VASP then calculated the cells in r²SCAN+rVV10 at one k-point, without spin. A cell counts as relaxed if no force is over 0.15 eV/Å. A learned potential proposes how the ions follow a strain or a field, and directions in which it slides are pinned. That can leave one cell's modulus a fifth too high. The moduli are Voigt's averages, an upper bound. Neighbours are counted within 1.32 times the cation's usual distance to its three nearest anions, and their means are over the cations. The mean bond length averages each kind of bond's median. The formation energy is from the elements' crystals and molecules, whose runs had their own cutoff and k-meshes, with no correction. The electrons' responses are plain r²SCAN's. The spectrum is of independent electrons on a finer mesh, with the empty bands raised by HSE06's shift. Tauc's line is fitted where α is 30,000 to 200,000 per cm, and no gap is given where it ends well below the cells' lowest transitions. The index is at 633 nm, from ε∞ in a finite field, with that spectrum's dispersion.", "check_against_measurements": {"summary": "Against measurements on dense films and bulk glasses of oxides and oxynitrides, this method's mean error, and its root-mean-square error in a change, were: density 1% low and 5% (45 cases); Young's modulus 18% low and 21% (29 cases); index 1% high and 3% (34 cases); dielectric constant κ 3% low and 37% (76 cases); Tauc gap 13% low and 23% (31 cases, and 1 with no value). Over amorphous materials of all sorts, they were 1% high and 2% for 50 bond lengths, and 1% high and 13% for 53 coordination numbers. No formation energy or thermal conductivity was compared.", "properties": {"density": {"bar": "met", "least_change_taken_as_resolved": "12%"}, "Young's modulus": {"bar": "missed, with an error in a change of 21% (23% among films), against a bar of 11% and 64% for predicting no change", "least_change_taken_as_resolved": "26%"}, "refractive index": {"bar": "missed, with an error in a change of 4.1% among films, against a bar of 3.5% and 19% for predicting no change", "least_change_taken_as_resolved": "7%"}, "dielectric constant κ": {"bar": "missed, with an error in a change of 37% (45% among films), against a bar of 15% and 90% for predicting no change", "least_change_taken_as_resolved": "45%"}, "Tauc gap": {"bar": "missed, with an error in a change of 23%, against a bar of 9% and 39% for predicting no change", "least_change_taken_as_resolved": "26%"}, "mean bond length": {"bar": "missed, with an error in a change of 2.7% among films, against a bar of 2% and 22% for predicting no change", "least_change_taken_as_resolved": "4%"}, "mean coordination number": {"bar": "missed, with an error in a change of 13% (15% among films), against a bar of 10% and 69% for predicting no change", "least_change_taken_as_resolved": "17%"}}}, "density_g_per_cm3": {"mean": 2.886, "standard_error": 0.037, "cells": 6}, "youngs_modulus_gpa": {"mean": 64.523, "standard_error": 3.588, "cells": 5}, "refractive_index": {"mean": 1.544, "standard_error": 0.008, "cells": 4}, "static_dielectric_constant": {"mean": 4.986, "standard_error": 0.177, "cells": 4}, "tauc_gap_ev": {"mean": 5.448, "standard_error": 0.138, "cells": 4}, "mean_coordination": {"mean": 4.024, "standard_error": 0.005, "cells": 6}, "mean_bond_length_angstrom": {"mean": 1.681, "standard_error": 0.001, "cells": 6}, "formation_energy_ev_per_atom": {"mean": -2.537, "standard_error": 0.015, "cells": 6}, "reuss_lower_bound_on_youngs_modulus_gpa": 55.941, "neighbours": {"Al": {"O": {"number": 4.036, "median_distance_angstrom": 1.743}}, "Ge": {"O": {"number": 4.057, "median_distance_angstrom": 1.747}}, "O": {"Al": {"number": 0.285, "median_distance_angstrom": 1.743}, "Ge": {"number": 0.717, "median_distance_angstrom": 1.747}, "Si": {"number": 1.081, "median_distance_angstrom": 1.621}}, "Si": {"O": {"number": 4.0, "median_distance_angstrom": 1.621}}}, "spectrum": {"note": "Near and below the gap it includes the defect states that so fast a quench leaves.", "photon_energy_ev": [4.4, 4.9, 5.4, 5.9, 6.4, 6.9, 7.4, 7.9, 8.4], "epsilon_2": [0.0, 0.001, 0.006, 0.048, 0.16, 0.306, 0.513, 0.748, 0.818]}, "notes_on_the_results": {"remarks": ["Cell 3 gave no elastic constants. They came out unstable, which this method's noise can cause.", "HSE06's highest filled and lowest empty levels at Γ, which may be a defect's, lie 4.95, 5.24, 4.60, 5.05 eV apart in the cells. It puts the six levels on each side of the gap 1.33 eV further apart, on average, than r²SCAN does.", "Tauc's line is fitted to the cells' mean r²SCAN spectrum of independent electrons, raised by that much, where α is 30,000 to 200,000 cm⁻¹. α first reaches 10,000 cm⁻¹ at 6.00 eV and 100,000 cm⁻¹ at 7.25 eV.", "The cells' own indices are 1.557, 1.559, 1.536, 1.524, and those cells' mean density is 2.847 g/cm³."]}, "run_times": ["melt and quench on the learned potential PET-MAD-S 1.6 (with VASP's single points, to correct its pressure), 6 runs (99 to 102 atoms): 4,129 to 6,380 s each on 4 vCPUs (AMD EPYC, Intel Xeon).", "r²SCAN+rVV10 relaxation in VASP, 6 runs (99 to 102 atoms): 638 to 4,303 s each on 16 vCPUs (AMD EPYC, Intel Xeon).", "r²SCAN response to a field in VASP, 4 runs (99 to 100 atoms): 1,076 to 2,387 s each on 16 vCPUs (AMD EPYC, Intel Xeon).", "r²SCAN response to a field in VASP (again, by damped steps, as the Born charges had missed their sum rule), 2 runs (100 atoms): 2,668 to 7,215 s each on 16 vCPUs (AMD EPYC).", "r²SCAN+rVV10 force constants in VASP, 4 runs (99 to 100 atoms): 1,244 to 1,796 s each on 16 vCPUs (AMD EPYC).", "r²SCAN+rVV10 elastic constants in VASP, 5 runs (99 to 102 atoms): 1,413 to 3,237 s each on 16 vCPUs (AMD EPYC, Intel Xeon).", "HSE06 levels in VASP, 4 runs (99 to 100 atoms): 159 to 360 s each on 16 vCPUs (AMD EPYC, Intel Xeon).", "r²SCAN optical spectrum in VASP, 4 runs (99 to 100 atoms): 449 to 1,017 s each on 16 vCPUs (AMD EPYC, Intel Xeon).", "r²SCAN+rVV10 elastic constants in VASP, with no result: 2,409 s on 16 vCPUs (Intel Xeon)."]}